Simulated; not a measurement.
{"formula": "Na2SrNpCl8", "space_group": "P2/m", "property": "magnetic ground state among collinear orders", "method": {"name": "r²SCAN+rVV10", "program": "dft", "known_error": "On compounds of Ce, Yb and the actinides in our tests, it told rightly whether a magnet has a net moment or is an antiferromagnet in 29 of 41, and gave moments to 30 of 43 that have no magnetic order."}, "notes": ["The moments are spins alone, and a site's is that within a sphere whose radius is about 0.4 of its atom's shortest bond.", "The values with spin–orbit coupling rest on a further run, with no atom moved and the spins started along c. All the others leave it out. A small change in an actinide's spin doesn't show that the coupling matters little.", "A partly filled 5f shell has several states in r²SCAN, and a calculation can end in one that is up to 0.1 eV per atom above the lowest, with another gap and another ranking of the magnetic orders.", "The moments on neptunium are the spins alone, without the orbital moment, which opposes the spin and is usually as large or larger. The real moments on neptunium, and their order, may be quite different, or they may vanish.", "r²SCAN puts the filled 5f levels of neptunium too high and the empty ones too low, so the real gap may be much wider than r²SCAN's, as it was by 1.5 to 2 eV in our tests of three dioxides.", "With spin–orbit coupling a gap in r²SCAN+rVV10 is usually too narrow, so it needn't be nearer the real one than the gap without."], "caution": "Some of these results are doubtful; see the notes after them.", "structure": {"cell": {"a": 6.24, "b": 8.529, "c": 6.443, "beta": 91.35}, "sites": [["Na", "2i", 0, 0.2394, 0], ["Sr", "1g", 0.5, 0, 0.5], ["Np", "1h", 0.5, 0.5, 0.5], ["Cl", "2m", 0.2319, 0, 0.1535], ["Cl", "2n", 0.2483, 0.5, 0.1726], ["Cl", "4o", 0.2649, 0.2762, 0.6558]], "relaxed_in": "r²SCAN+rVV10", "starting_structure": "a calculated one from the Alexandria database"}, "values": {"magnetic_order": "ferromagnetic", "kind_of_order_is_decided_in_this_method": false, "net_moment_μB_per_formula_unit": 3.0, "magnetisation_T": 0.1, "site_moments_μB": {"Np": 2.86}, "with_spin_orbit": {"sizes_of_spin_moments_μB": {"Np": 2.72}, "net_spin_moment_μB_per_formula_unit": 2.87}, "without_it_on_the_same_k_points": {"sizes_of_spin_moments_μB": {"Np": 2.86}, "net_spin_moment_μB_per_formula_unit": 3.0}, "list_of_orders": [{"order": "spins opposed in all of the Np–Np pairs at 6.24 Å, none at 6.44 Å and none at 8.53 Å", "energy_meV_per_magnetic_atom": -0.8}, {"order": "spins opposed in none of the Np–Np pairs at 6.24 Å, all at 6.44 Å and all at 8.53 Å", "energy_meV_per_magnetic_atom": -0.2}, {"order": "spins opposed in none of the Np–Np pairs at 6.24 Å, all at 6.44 Å and none at 8.53 Å", "energy_meV_per_magnetic_atom": -0.2}, {"order": "spins opposed in all of the Np–Np pairs at 6.24 Å, all at 6.44 Å and none at 8.53 Å", "energy_meV_per_magnetic_atom": -0.1}, {"order": "parallel spins", "energy_meV_per_magnetic_atom": 0}]}, "ground_state": {"method": "r²SCAN+rVV10", "program": "dft", "energy_above_hull_meV_per_atom": 57}, "notes_on_the_results": {"notes": ["By their coarse meshes of k-points, the list's energies can be several meV off.", "The lowest orders that were compared lie within 1 meV per magnetic atom of each other, so in this method the crystal would order only below about 10 K, if at all, unless other pairs of spins couple more strongly.", "The magnetic order is undecided, since the lowest states are too close to rank with confidence. One of them has opposed spins and no net moment, and the values are for another.", "No state is clearly lower than this one, of those found from nine collinear starts. The list's distances and energies, per Np, are from rougher runs with fewer k-points, on the structure relaxed from parallel spins. With the full k-points, and relaxed only where that promised a gain, the best other state lies 0.2 meV per Np lower. That is so slight that parallel spins are shown by convention. The list leaves out further states, from −0.1 up."]}}